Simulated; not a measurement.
{"formula": "YScO3", "space_group": "P6_3/mmc", "property": "band gap under pressure", "method": {"name": "r²SCAN, from cells of slightly less and more volume with the shape and atoms relaxed, at 0 K", "program": "dft", "known_error": "In our tests of r²SCAN on nine mostly stiff crystals without moments, the gap's dE/d ln V was on average 1.0 eV from the measured one and its dE/dP 7 meV per GPa, though a soft crystal's error per GPa can be many times that."}, "notes": ["The remaining notes are on the crystal's structure and ground state.", "The gap in r²SCAN is typically 20 to 30% too narrow, by our tests."], "caution": "The crystal's structure or ground state is in some doubt; see the notes after the results.", "values": {"gap_slope_with_pressure_meV_per_GPa": 10.5, "gap_slope_with_log_volume_eV": -1.73, "least_direct_gap_slope_with_log_volume_eV": -1.73, "hydrostatic_bulk_modulus_GPa": 164}, "structure": {"cell": {"a": 3.566, "c": 12.27}, "sites": [["Y", "2a", 0, 0, 0], ["Sc", "2c", "1/3", "2/3", 0.25], ["O", "2b", 0, 0, 0.25], ["O", "4f", "1/3", "2/3", 0.0825]], "relaxed_in": "r²SCAN", "starting_structure": "a calculated one from the Materials Project"}, "ground_state": {"method": "r²SCAN", "program": "dft", "energy_above_hull_meV_per_atom": 37, "band_gap_eV": 3.73, "magnetic_order": "none"}, "notes_on_the_results": {"notes": ["With 2% less and more volume (steps of 0.02 in ln V), and the shape and atoms relaxed, the pressure changes by +3.41 and −3.14 GPa, which is a bulk modulus of 164 GPa. Each 1% of volume changes a by 0.29% and c by 0.42%.", "The r²SCAN gap changes by +34 meV when squeezed and by −35 meV when stretched, so dE/d ln V is −1.73 eV and dE/dP is 10.5 meV per GPa.", "The gap stays direct, so the least direct gap has nearly the same slope.", "The remaining notes are on the crystal's structure and ground state.", "Another structure of this formula, one from the Materials Project in space group Pnma, lies 21 meV per atom below the crystal."]}, "run_times": {"this_property": ["r²SCAN relaxation in a fixed cell, 5 runs (10 atoms, 363 k-points): from 9 s (1 step) to 14 s (3 steps) on 4 vCPUs (AMD EPYC), summing to 56 s.", "r²SCAN single point with band energies, 3 runs (10 atoms, 98 k-points, bands at 40 k-points): 6 to 8 s each on 4 vCPUs (AMD EPYC), summing to 22 s.", "Together these used 5.2 vCPU-minutes."]}}